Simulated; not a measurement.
{"formula": "NaIO4", "space_group": "I4_1/a", "property": "the electronic and static permittivities, Born charges and optical vibrations at Γ", "method": {"name": "the dielectric response, starting from the crystal as relaxed in RPBE", "program": "our DFT code", "run_in": "RPBE", "as_run": ["Our DFT code calculated the response to a field and the vibrations at Γ by perturbation theory in RPBE, for the relaxed crystal."], "by_quantity": ["birefringence: RPBE, of the electrons alone, at long wavelengths; in size", "refractive index: RPBE, of the electrons alone, at long wavelengths"], "in_general": "Perturbation theory gives the electronic permittivity and, except in most magnets, the Born charges. Where it can't take the ground state's functional, another stands in. Harmonic vibrations give the ions' part. Against measurements, r²SCAN's electronic permittivity was typically 5% off (HSE06's 2%), at worst 31% high or 66% low, and the top frequency 3%. Across 120 crystals, r²SCAN's static permittivity was typically 4% off below 20, and 21% above. Our DFT code gives the electrons' response and force constants. A repeat uses VASP. Our own scripts take slopes where runs give only forces or Berry phases, impose symmetry and sum rules, find the modes, and apply Gonze and Lee's formulas."}, "notes": ["Our DFT code calculated the response to a field and the vibrations at Γ by perturbation theory in RPBE, for the relaxed crystal."], "caution": "Some of these results are doubtful; see the notes after them.", "structure": {"origin_choice": 2, "cell": {"a": 5.56, "c": 13.127}, "sites": [["Na", "4a", 0, 0.25, 0.125], ["I", "4b", 0, 0.25, 0.625], ["O", "16f", 0.142, 0.0172, 0.6998]], "relaxed_in": "RPBE", "starting_structure": "a measured one from the Crystallography Open Database"}, "values": {"electronic_permittivity": 2.75, "static_permittivity": null, "refractive_index": 1.658, "birefringence": 0.041, "lowest_optical_vibration_at_Γ_in_cm⁻¹": 34, "highest_vibration_at_Γ_without_the_longitudinal_shift_in_cm⁻¹": 796, "highest_vibration_at_Γ_with_the_longitudinal_shift_in_cm⁻¹": 815}, "notes_on_the_results": {"notes": ["Electronic permittivity ε∞, with the ions held: 2.70 in the plane of a and b and 2.84 along c, with a mean of 2.75. Well below the gap and above the vibrations, the mean gives a refractive index of 1.658, and the birefringence is 0.041, with the higher index for a field along c.", "Born charges in e, as means over directions: Na +1.33, I +3.22 (principal values +2.96, +2.96 and +3.73), O −1.14 (principal values −1.64, −0.94 and −0.83).", "The static permittivity is too unsure to count as a result. It rests on a polar vibration so soft, at 34 cm⁻¹, that a small error in the forces would change it by more than a fifth. As calculated, the static permittivity would be 9.94 in the plane of a and b and 33.0 along c, with a mean of 17.6. The polar vibrations' mean frequency, weighted by what each adds and taken over inverse squares, is only roughly 41 cm⁻¹.", "Optical vibrations at Γ, without the longitudinal shift, run from 34 to 796 cm⁻¹, and number 33. The lowest one's kinetic energy is 89% Na, and the highest one's 84% O and 16% I. With the field that a long polar wave brings, the highest frequency in any direction is 815 cm⁻¹."], "on_the_method": {"caveats": ["The static permittivity is too unsure to count as a result. It rests on a polar vibration so soft, at 34 cm⁻¹, that a small error in the forces would change it by more than a fifth."]}}, "run_times": {"this_calculation": ["Our DFT code, RPBE DFPT Γ-point phonons, permittivity and Born charges with their ground state (12 atoms, 75 k-points, 144-point k-mesh for the field's response in a reduced basis): 2.0 min on 16 vCPUs (Intel Xeon)."]}}